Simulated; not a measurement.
{"formula": "Mg2Pt2Ge", "space_group": "C2/c", "property": "optical response and colour of a metal", "method": {"name": "r²SCAN", "program": "dft", "known_error": "In our tests on 21 metals, its reflectance near 633 nm missed the measured one by 4 percentage points in the median, but by 19 to 28 in copper, TiN and AuAl₂, and in an earlier test by 38 in VN."}, "notes": ["The spectrum is that of independent particles, without local fields or spin–orbit coupling. The free electrons' damping isn't calculated, but taken as 0.1 eV. The transitions between bands are smeared by 0.1 eV, and their lifetimes, which would smooth peaks and dips, are left out.", "A reflectance is a flat surface's at normal incidence, and the colour is that of its mirror reflection in daylight. They and ε are means over polarisations. The film is free-standing and has that mean ε, and the sunlight is AM1.5G. The sphere is far smaller than the wavelength, and a value for a range is a mean over photon energy.", "The lowest plasmon is taken as the first energy at which ε₁ rises through zero with an ε₂ under 2, or under 5 if that zero is sharp. The strongest peak of energy loss can lie far higher. Over 8 eV ε₁ often grazes zero, so the plasmon can be many eV wide, and another zero could have counted. Its energy hasn't been tested against measurement."], "values": {"unscreened_plasma_energy_of_free_electrons_eV": 4.65, "least_unscreened_plasma_energy_over_polarisations_eV": 3.48, "polarisation_of_plasmon_and_onset": "in the direction in which the crystal conducts best", "lowest_plasmon_eV": 17.01, "interband_onset_eV": null, "reflectance_percent": {"450 nm": 49, "550 nm": 53, "633 nm": 57, "650 nm": 57}, "permittivity_at_633_nm": {"ε1": -2.8, "ε2": 18}, "interband_ε2": {"0.5 eV": 33, "0.75 eV": 25, "1 eV": 24, "1.25 eV": 21, "1.5 eV": 23, "2 eV": 17, "3 eV": 11, "5 eV": 7.1}, "plasmonic_quality_−ε1/ε2_at_633_nm": 0.16, "colour_CIELAB": {"L*": 78, "a*": 2, "b*": 4, "C*": 5}, "sunlight_absorbed_by_an_opaque_piece_percent": 44, "daylight_through_a_10_nm_film_percent": 30, "width_of_hyperbolic_range_eV": 0.0, "absorption_of_a_small_sphere_in_water_um2_per_um3": {"400 to 700 nm": 17, "700 to 1350 nm": 5.1}, "mean_interband_ε2_from_800_to_2500_nm": 24}, "structure": {"cell": {"a": 9.552, "b": 5.123, "c": 7.324, "beta": 103.17}, "sites": [["Mg", "8f", 0.158, 0.1341, 0.1566], ["Pt", "8f", 0.1279, 0.3718, 0.494], ["Ge", "4e", 0, 0.6807, 0.25]], "relaxed_in": "r²SCAN", "starting_structure": "a calculated one from the Alexandria database"}, "ground_state": {"method": "r²SCAN", "program": "dft", "energy_above_hull_meV_per_atom": 9, "magnetic_order": "none"}, "notes_on_the_results": {"notes": ["The free electrons' plasma energy is 4.65 eV (6.2 at 7° from c, 3.7 along b and 3.5 nearly perpendicular to the bc plane). The plasmon is given for light polarised in the direction in which the crystal conducts best. With the transitions between bands, the lowest plasmon lies at 17.01 eV, where that polarisation's ε₁ rises through zero and ε₂, with the free electrons' part, is 0.92.", "For light polarised in the direction in which the crystal conducts best, the ε₂ of the transitions between bands is already over 1 at 0.3 eV, the lowest energy that is looked at, so no onset is given. A clear window, in which it stays under 1 just above the plasmon, is looked for only where the plasmon lies under 5 eV.", "At 633 nm, by axis, ε is −15 + 18i along c, 0.38 + 19i along b and 6.6 + 16i perpendicular to the bc plane. Depending on the polarisation, the reflectance runs from 45 to 72%, a contrast of 26 points by the unrounded values.", "The absorption of a small sphere of it in water has no strong, clear peak between 0.5 and 5 eV, but rises to 69 μm² per μm³ by 5 eV. The sphere's plasmon needs ε₁ near −3.5 and a small ε₂.", "From 0.75 eV to 4.98 eV, ε₁ is negative for one polarisation and positive for another, and that is the widest of several such stretches. But to count as hyperbolic it has to be larger in size than ε₂ in both, and no such range is 0.05 eV wide. Within that stretch it comes nearest at 1.24 eV, where ε is −30 + 33i at 13° from c and 13 + 15i along b."]}, "run_times": {"this_property": ["r²SCAN single point with independent-particle optics (10 atoms, 384 k-points, 192-point k-mesh for the optics, 144 bands, k·p interpolation between the k-points): 41 s on 16 vCPUs (AMD EPYC)."]}}